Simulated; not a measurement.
{"formula": "NiRuZnGe", "space_group": "F-43m", "property": "orbital make-up of the electronic states", "method": {"name": "r²SCAN, with Löwdin's projections of the states", "program": "our DFT code", "known_error": "In our tests on 61 crystals, our DFT code and VASP agreed within 0.05 eV on a centre and 1 point on a share nine times in ten, but another choice of orbitals often changes a share by 10 to 60% of itself, and typically moves a centre by 0.1 eV, or by 0.3 for an early metal's d and 0.7 for a metal's p."}, "notes": ["Our DFT code projects the states on free atoms' orbitals, made orthogonal by Löwdin's method, and our own script averages over energy, so counts and shares are approximate.", "A shell's centre is the mean energy of the middle 80% of its filled states, over all its element's atoms, and its marks are the means around their 10% and 90% points. Its count includes its share of the bonds, so a formally empty shell has one too.", "In our tests against measurement (in arXiv:1505.05245 and arXiv:2007.11150), r²SCAN put the d states of Zn and Cd 1.6 to 3.2 eV too high.", "Energies are from the Fermi level, and states are counted down to −12 eV, or −17 for Zn 3d, Ge 4s and Ge 4p. A shell may have gaps between its marks, so its centre is a mean and needn't be a level. Weight in a distant band can pull a mark far out, and the centre too.", "Densities of states are of both spins, and are converged to about 5%, except beside narrow peaks and in dips. Those at the Fermi level are averaged over about 0.1 eV, so beside a steep edge they take in its tail.", "The rest of the states lies in shells that aren't named, such as most elements' outer s, or in no orbital, as between the atoms. Most metals' empty p shells aren't projected on, so their neighbours' counts and shares take in part of that weight."], "values": {"filled_shells": {"Ni 3d": {"electrons_per_atom": 9.0, "centre_eV": -2.35, "lower_mark_eV": -4.0, "upper_mark_eV": -1.3}, "Ru 4d": {"electrons_per_atom": 7.8, "centre_eV": -2.81, "lower_mark_eV": -6.2, "upper_mark_eV": -1.0}, "Zn 3d": {"electrons_per_atom": 9.9, "centre_eV": -7.97, "lower_mark_eV": -8.3, "upper_mark_eV": -7.1}, "Ge 4s": {"electrons_per_atom": 1.4, "centre_eV": -10.34, "lower_mark_eV": -11.7, "upper_mark_eV": -5.9}, "Ge 4p": {"electrons_per_atom": 3.1, "centre_eV": -5.08, "lower_mark_eV": -8.0, "upper_mark_eV": -2.3}}, "states_at_the_fermi_level_per_eV_per_atom": 0.45, "mean_states_per_eV_per_atom_in_ranges_from_the_fermi_level": {"−1.5 to 0 eV": 0.59, "−0.3 to 0 eV": 0.38, "0 to 0.3 eV": 0.52, "0 to 1.5 eV": 0.49}, "shares_at_the_fermi_level_percent": {"Ru 4d": 40, "Ni 3d": 32, "Ge 4p": 14, "Ge 4s": 3, "Zn 3d": 1, "the rest": 10}, "states_at_the_fermi_level_per_eV_per_atom_of_its_element": {"Ni 3d": 0.58, "Ru 4d": 0.73, "Zn 3d": 0.011, "Ge 4s": 0.047, "Ge 4p": 0.26}}, "structure": {"cell": {"a": 5.871}, "sites": [["Ni", "4a", 0, 0, 0], ["Ru", "4b", 0.5, 0.5, 0.5], ["Zn", "4c", 0.25, 0.25, 0.25], ["Ge", "4d", 0.75, 0.75, 0.75]], "relaxed_in": "r²SCAN", "starting_structure": "a calculated one from the Open Quantum Materials Database"}, "ground_state": {"method": "r²SCAN", "program": "our DFT code", "energy_above_hull_meV_per_atom": 89, "magnetic_order": "none"}, "notes_on_the_results": {"notes": ["Within 1.5 eV of the Fermi level the density of states, per eV and atom and averaged over about 0.1 eV, is highest (1.73) at the lower end of that range. Within 1.5 eV of the Fermi level it is lowest (0.22) at −0.35 eV."]}, "run_times": {"this_property": ["Our DFT code, r²SCAN single point with density of states (4 atoms, 11×11×11 k-mesh, 19×19×19 k-mesh for the density of states): 34 s on 4 vCPUs (Intel Xeon)."]}}